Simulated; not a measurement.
{"title": "AsH₃(g) → AsH₂* + H*, at the two atoms of one dimer (bare Si and bare Ga) on Si(001)-2×1", "sort": "dissociative adsorption", "process": "epitaxy on Si from the vapour, or its doping, pretreatment or contamination", "equation": "AsH₃(g) → AsH₂* + H*", "surface": "Si(001)-2×1: rows of dimers, eight to a cell. It is clean. The site is the two atoms of one dimer (Si and Ga), which are bare. In the equation, * marks a group on the surface.", "molecules": ["arsine"], "series": [{"series": "dissociative adsorption, as the site's atoms change (reaction: AsH₃(g) → AsH₂* + H*; crystal: Si; face: (001)-2×1; cover of the other sites: none; site: the two atoms of one dimer)", "what_changes": "the site's atoms", "here": "at the two atoms of one dimer (bare Si and bare Ga)"}, {"series": "dissociative adsorption, as the reaction changes (crystal: Si; face: (001)-2×1; cover of the other sites: none; at the two atoms of one dimer (bare Si and bare Ga))", "what_changes": "the reaction", "here": "AsH₃(g) → AsH₂* + H*"}], "method": {"slab": "The slab has 7 atomic layers, and was built at the bulk's r²SCAN+rVV10 lattice constants. Its lowest two layers are held, as is the underside's ending of H. The top's reconstruction and cover were chosen, and weren't tested against others. For this record DFT relaxed all but the 64 held atoms of the slab's 144 (GaSi₁₁₁H₃₂), in a periodic cell of 15.37 by 15.37 Å at 90° (2.36 nm²) that is 25 Å high.", "dft": "Plane-wave PAW DFT in our DFT code, with a cutoff of 510 eV (around which the plane waves fade out), the single k-point (0.25, 0.25), Gaussian smearing of 0.02 eV and a dipole correction. Each gas is one molecule in a box, at the same cutoff. Structures were converged on r²SCAN+rVV10's own forces, to 0.03 eV/Å unless a doubt says otherwise, by our optimiser, in which a learned potential only chooses the next point. Each energy is then a single point with a search for lower electronic states, magnetic ones included. The values in HSE06-D3(BJ), rev-vdW-DF2 and RPBE are such single points on r²SCAN+rVV10's structures, and not those methods' own minima or saddles. RPBE has no dispersion term, so can put a state that dispersion binds, as it does a large adsorbed molecule, far too high.", "search": "Paths were searched with the potential PET-MAD (PET-MAD-S 1.6, learned from r²SCAN without spin), with D3(BJ) added. From 2 choices of reacting atoms it relaxed 322 poses with the bonds half made, tried to climb from 44 of them to saddles, and drove the bonds from 30 other starts, and found 53 paths, repeats included. The choices were of these sorts: AsH₂ goes to the Si atom and H to the Ga atom; AsH₂ goes to the Ga atom and H to the Si atom. Some of those tries were on this slab with its other bare atoms of group IV capped by H, since the potential can let them catch the fragments. A saddle from there was only a first guess on the bare slab. 5 of the lowest paths were then tried in DFT. The record gives one that runs downhill from the gas if there is one, and otherwise the lowest, preferring those without side reactions. Each saddle has a negative curvature in DFT, and was followed down on both sides. A lower path, or another reaction altogether, may exist. Any barrier between the gas and the path's start wasn't searched for in DFT.", "zero_point_terms": "They are harmonic, from the vibrations of 10 atoms at and around the reacting bonds, with all the others held. Each is for r²SCAN+rVV10's own states, and needn't suit a method whose value is between others. ", "warnings": "The optimiser's points go through the program's interface for dynamics, which can warn of a trajectory's energy whenever the search jumps to an unrelated structure. A real change of electronic state at a given structure shows against its single point, and is then listed as a doubt."}, "known_errors": ["This sort of step missed our check against measurements. Against 3 measured activation energies of hydrides' and HCl's sticking on Si(001) and Ge(001), with zero-point terms added and the lowest of our mechanisms for each, r²SCAN+rVV10 was off by 0.33 eV on average (98% of their mean size), and too low in each. On the same structures the error was 0.26 eV (77%) in HSE06-D3(BJ), 0.21 eV (62%) in rev-vdW-DF2, 0.19 eV (57%) in RPBE. An apparent activation energy of sticking is only a rough measure of the saddle's energy from the gas.", "In 94 random steps of this kind, a second search with two to four times the tries found a path more than 0.1 eV lower, or one with no barrier, in 6, where barriers averaged 1.0 eV. Six slower ones hadn't ended, and neither search can find a mechanism that wasn't among its routes.", "On our structures, mostly of non-metals, VASP's single points repeated 133 of r²SCAN+rVV10's barriers to 0.008 eV on average (1% of their mean size), and 159 reaction energies to 0.012 eV (1%). A finer k-mesh moved such values by under 0.01 eV on average (under 1%), and by 0.17 eV at most.", "Energies are electronic ones, extrapolated to no smearing, with no zero-point, thermal or entropy terms and no spin–orbit coupling. They hold for this slab and coverage, and the slab's size wasn't varied for this case."], "doubts": ["Some of these results are doubtful; see the notes after them."], "reacting_bonds": {"site_and_mechanism": "AsH₂ goes to the Ga atom and H to the Si atom", "bonds_to_form": ["As145–Ga12", "H146–Si11"], "bonds_to_break": ["As145–H146"]}, "outcome": "One saddle was found on the path.", "values": [{"quantity": "barrier", "definition": "The energy of the saddle less that of the adsorbed complex. The path itself starts 0.20 eV above the latter, and no barrier between those two was calculated.", "eV": {"r²SCAN+rVV10": 0.95, "HSE06-D3(BJ)": 1.06, "rev-vdW-DF2": 0.82, "RPBE": 0.82}, "agreement": "The slab's 3 methods with dispersion span 0.24 eV, or 25% of r²SCAN+rVV10's value.", "zero_point_term_to_add_eV": {"r²SCAN+rVV10": -0.13}}, {"quantity": "saddle's energy from the gas", "definition": "The energy of the saddle less that of the reactants apart. It's negative where the saddle lies below the gas's level.", "eV": {"r²SCAN+rVV10": 0.03, "HSE06-D3(BJ)": -0.03, "rev-vdW-DF2": 0.06, "RPBE": 0.44}, "agreement": "The slab's 3 methods with dispersion lie on both sides of zero, and span 0.09 eV.", "zero_point_term_to_add_eV": {"r²SCAN+rVV10": -0.06}}, {"quantity": "reverse barrier", "definition": "The energy of the saddle less that of the path's end.", "eV": {"r²SCAN+rVV10": 1.76, "HSE06-D3(BJ)": 1.78, "rev-vdW-DF2": 1.65, "RPBE": 1.67}, "agreement": "The slab's 3 methods with dispersion span 0.13 eV, or 7% of r²SCAN+rVV10's value.", "zero_point_term_to_add_eV": {"r²SCAN+rVV10": -0.1}}, {"quantity": "adsorption energy", "definition": "The energy of the adsorbed complex less that of the reactants apart. It's negative where the gas binds, before it reacts. Only places near the reacting sites were searched.", "eV": {"r²SCAN+rVV10": -0.92, "HSE06-D3(BJ)": -1.09, "rev-vdW-DF2": -0.77, "RPBE": -0.37}, "agreement": "The slab's 3 methods with dispersion agree on the sign, and span 0.32 eV, or 35% of r²SCAN+rVV10's value. RPBE, without dispersion, has the same sign as r²SCAN+rVV10.", "zero_point_term_to_add_eV": {"r²SCAN+rVV10": 0.07}}, {"quantity": "reaction energy", "definition": "The energy of the path's end less that of the reactants apart. It's negative where the step releases energy. The product is the minimum in which this path ends, and may not be the lowest.", "eV": {"r²SCAN+rVV10": -1.74, "HSE06-D3(BJ)": -1.81, "rev-vdW-DF2": -1.59, "RPBE": -1.22}, "agreement": "The slab's 3 methods with dispersion agree on the sign, and span 0.22 eV, or 13% of r²SCAN+rVV10's value. RPBE, without dispersion, has the same sign as r²SCAN+rVV10.", "zero_point_term_to_add_eV": {"r²SCAN+rVV10": 0.04}}], "rate_constants": {"about": "log₁₀ of rates in s⁻¹ over one saddle at one site, by harmonic transition-state theory. Each takes its method's energies, and r²SCAN+rVV10's quantum vibrations of the atoms that the zero-point terms cover, with those under 50 cm⁻¹ raised to that. The spread is that of the methods with dispersion. It isn't the whole error, since tunnelling, other paths, anharmonic motion and the other atoms' entropy are left out. None is given where a barrier is too low for the theory, or from a molecule that the method binds by under 3kT. They haven't been checked against measurements, and aren't rates of growth or etching.", "tables": [{"of": "From the gas over the saddle. It's for a free site and an ideal gas at 1 Torr, and holds while adsorbed molecules mostly desorb again. None is given where they would mostly fill the site.", "rates": [{"celsius": 400, "log10_per_second": {"r²SCAN+rVV10": 2.7, "HSE06-D3(BJ)": 3.1, "rev-vdW-DF2": 2.5, "RPBE": -0.4}, "spread_in_decades": 0.6}, {"celsius": 600, "log10_per_second": {"r²SCAN+rVV10": 2.9, "HSE06-D3(BJ)": 3.2, "rev-vdW-DF2": 2.7, "RPBE": 0.5}, "spread_in_decades": 0.5}, {"celsius": 800, "log10_per_second": {"r²SCAN+rVV10": 3.0, "HSE06-D3(BJ)": 3.3, "rev-vdW-DF2": 2.9, "RPBE": 1.1}, "spread_in_decades": 0.4}, {"celsius": 1000, "log10_per_second": {"r²SCAN+rVV10": 3.1, "HSE06-D3(BJ)": 3.4, "rev-vdW-DF2": 3.0, "RPBE": 1.5}, "spread_in_decades": 0.4}]}, {"of": "From the adsorbed complex over the saddle. The molecule can desorb instead, so this doesn't rank gases by how readily they react. ", "rates": [{"celsius": 400, "log10_per_second": {"r²SCAN+rVV10": 6.6, "HSE06-D3(BJ)": 5.8, "rev-vdW-DF2": 7.6, "RPBE": 7.6}, "spread_in_decades": 1.8}, {"celsius": 600, "log10_per_second": {"r²SCAN+rVV10": 8.1, "HSE06-D3(BJ)": 7.5, "rev-vdW-DF2": 8.8, "RPBE": 8.9}, "spread_in_decades": 1.3}, {"celsius": 800, "log10_per_second": {"r²SCAN+rVV10": 9.1, "HSE06-D3(BJ)": 8.5, "rev-vdW-DF2": 9.6, "RPBE": 9.7}, "spread_in_decades": 1.1}, {"celsius": 1000, "log10_per_second": {"r²SCAN+rVV10": 9.7, "HSE06-D3(BJ)": 9.3, "rev-vdW-DF2": 10.2, "RPBE": null}, "spread_in_decades": 0.9}]}, {"of": "Backwards from the path's end over the saddle.", "rates": [{"celsius": 400, "log10_per_second": {"r²SCAN+rVV10": 0.6, "HSE06-D3(BJ)": 0.5, "rev-vdW-DF2": 1.5, "RPBE": 1.3}, "spread_in_decades": 1.0}, {"celsius": 600, "log10_per_second": {"r²SCAN+rVV10": 3.5, "HSE06-D3(BJ)": 3.5, "rev-vdW-DF2": 4.2, "RPBE": 4.1}, "spread_in_decades": 0.7}, {"celsius": 800, "log10_per_second": {"r²SCAN+rVV10": 5.4, "HSE06-D3(BJ)": 5.3, "rev-vdW-DF2": 5.9, "RPBE": 5.8}, "spread_in_decades": 0.6}, {"celsius": 1000, "log10_per_second": {"r²SCAN+rVV10": 6.7, "HSE06-D3(BJ)": 6.6, "rev-vdW-DF2": 7.1, "RPBE": 7.0}, "spread_in_decades": 0.5}]}]}, "notes": ["HSE06-D3(BJ)'s values are less sure, since the program warned of the surface before the step, the saddle, the path's end and the adsorbed complex (dispersion reference change)."], "states": {"about": "All of these are r²SCAN+rVV10's, unless a key names another method. An atom's number is its place in the cell, and a bonded neighbour is any atom within about 1.3 times the sum of the covalent radii, which at a saddle can be a mere contact. Energies count from the surface before the step, with any arriving gas far away. An imaginary wavenumber is from DFT's curvature along a direction that the optimiser's model gave, so its size is a lower limit. Stiff vibrations are the harmonic ones above 1300 cm⁻¹, of the atoms around the reacting bonds alone. Bader's charges are left out where their basins were doubtful, and on a slab with covalent bonds between like atoms, where their signs can mislead. Löwdin's are on another scale, and are too positive by the electrons that their orbitals miss, as their mean shows. Atoms' moments are Hirshfeld's. A slab's gap and edges are those of the whole thin slab at its k-points, surface states and underside included, so they aren't the material's own. Those points omit Γ, so they can overstate even the slab's gap, and serve only to compare states. Where a molecule has no bound empty level, its LUMO is a state of its box. The dipole is the whole cell's, and is positive where its positive end is on top.", "in_order": [{"state": "the surface before the step", "is": "a minimum", "bonded_neighbours_Å": {"Si11": "Si23 2.34, Si27 2.34, Ga12 2.39", "Ga12": "Si28 2.38, Si24 2.38, Si11 2.39"}, "loewdin_charges_e": {"Si11": 0.03, "Ga12": 0.08, "mean of all atoms": 0.04}, "moments_muB": {"cell": 1.0, "Si11": 0.57}, "gap_eV": {"r²SCAN+rVV10": 0.55, "HSE06-D3(BJ)": 0.92}, "band_edges_from_the_vacuum_eV": {"r²SCAN+rVV10": {"highest_filled": -5.21, "lowest_empty": -4.65}, "HSE06-D3(BJ)": {"highest_filled": -5.35, "lowest_empty": -4.44}}, "dipole_e_Å": -0.23}, {"state": "the arriving gas", "is": "a molecule of AsH₃", "lengths_Å": {"As145–H146": 1.52}, "stiff_vibrations_per_cm": [2189, 2204, 2204], "bonded_neighbours_Å": {"As145": "H148 1.52, H147 1.52, H146 1.52", "H146": "As145 1.52"}, "loewdin_charges_e": {"As145": 0.09, "H146": 0.03, "mean of all atoms": 0.04}, "homo_lumo_gap_eV": {"r²SCAN+rVV10": 6.79, "HSE06-D3(BJ)": 6.85}}, {"state": "the adsorbed complex", "is": "a minimum off the path, the lowest that was found with the gas whole, which may lie at another site", "energy_eV": -0.92, "lengths_Å": {"As145–H146": 1.5, "As145–Si9": 2.42, "As145–Si10": 3.72}, "stiff_vibrations_per_cm": [2230, 2270, 2283], "bonded_neighbours_Å": {"Si9": "Si25 2.36, Si21 2.36, Si10 2.42, As145 2.42", "Si10": "Si22 2.40, Si26 2.40, Si9 2.42", "As145": "H147 1.50, H148 1.50, H146 1.50, Si9 2.42", "H146": "As145 1.50"}, "loewdin_charges_e": {"Si9": 0.12, "Si10": -0.2, "As145": 0.44, "H146": 0.05, "mean of all atoms": 0.04}, "moments_muB": {"cell": 1.0, "Si11": 0.57}, "gap_eV": {"r²SCAN+rVV10": 0.67, "HSE06-D3(BJ)": 1.03}, "dipole_e_Å": 0.31, "other_bonds_since_the_reactants": "Si9–As145 formed"}, {"state": "the path's start", "is": "a minimum", "energy_eV": -0.72, "lengths_Å": {"As145–Ga12": 2.55, "H146–Si11": 4.68, "As145–H146": 1.5}}, {"state": "the saddle", "is": "a saddle", "energy_eV": 0.03, "lengths_Å": {"As145–Ga12": 2.64, "H146–Si11": 1.87, "As145–H146": 1.72}, "angles_deg": {"H146–As145–Ga12": 80, "As145–H146–Si11": 120}, "imaginary_wavenumber_per_cm": 996, "stiff_vibrations_per_cm": [2041, 2220], "bonded_neighbours_Å": {"Si11": "H146 1.87, Si27 2.34, Si23 2.34, Ga12 2.43", "Ga12": "Si28 2.38, Si24 2.38, Si11 2.43, As145 2.64", "As145": "H147 1.51, H148 1.53, H146 1.72, Ga12 2.64", "H146": "As145 1.72, Si11 1.87"}, "loewdin_charges_e": {"Si11": 0.04, "Ga12": -0.07, "As145": 0.23, "H146": 0.01, "mean of all atoms": 0.04}, "moments_muB": {"cell": 1.0, "Si11": 0.29, "As145": 0.29}, "gap_eV": {"r²SCAN+rVV10": 0.48, "HSE06-D3(BJ)": 0.84}, "dipole_e_Å": 0.02}, {"state": "the path's end", "is": "a minimum", "energy_eV": -1.74, "lengths_Å": {"As145–Ga12": 2.44, "H146–Si11": 1.49, "As145–H146": 4.53}, "stiff_vibrations_per_cm": [2136, 2154, 2165], "bonded_neighbours_Å": {"Si11": "H146 1.49, Si27 2.35, Si23 2.36, Ga12 2.46", "Ga12": "As145 2.44, Si24 2.44, Si11 2.46, Si28 2.46", "As145": "H147 1.52, H148 1.52, Ga12 2.44", "H146": "Si11 1.49"}, "loewdin_charges_e": {"Si11": 0.13, "Ga12": -0.08, "As145": -0.01, "H146": -0.04, "mean of all atoms": 0.04}, "moments_muB": {"cell": 1.0, "Si15": 0.5}, "gap_eV": {"r²SCAN+rVV10": 0.52, "HSE06-D3(BJ)": 0.82}, "dipole_e_Å": -0.35}]}, "structures": {"about": "Positions in Å of the reacting groups and the atoms that hold them, with the vacuum along +z. The slab is periodic in its plane, so two bonded atoms may be printed a cell apart. The minima and saddles are r²SCAN+rVV10's.", "the path's start": "Si11 8.23 7.69 14.98; Ga12 10.65 7.69 14.92; Si23 7.77 5.71 13.81; Si24 11.46 5.74 13.78; Si27 7.77 9.66 13.81; Si28 11.47 9.63 13.78; As145 11.65 7.63 17.27; H146 11.44 8.78 18.22; H147 11.24 6.52 18.19; H148 13.14 7.50 17.43", "the saddle": "Si11 8.21 7.69 14.90; Ga12 10.65 7.69 14.86; Si23 7.75 5.68 13.80; Si24 11.49 5.74 13.79; Si27 7.76 9.70 13.80; Si28 11.48 9.64 13.79; As145 10.03 7.57 17.43; H146 8.46 7.83 16.75; H147 9.75 6.09 17.52; H148 10.32 7.78 18.92", "the path's end": "Si11 8.30 7.66 15.09; Ga12 10.75 7.69 15.25; Si23 7.79 5.74 13.82; Si24 11.44 5.84 13.81; Si27 7.75 9.54 13.78; Si28 11.47 9.52 13.77; As145 11.96 7.96 17.35; H146 7.55 7.69 16.37; H147 11.86 6.49 17.72; H148 13.30 7.73 16.65"}, "notes_on_the_results": {"doubts": ["In the adsorbed complex the molecule is bonded to Si9, outside the named site. So a value that counts from or to that complex isn't this site's own.", "Another proposed path, which might be lower, came to nothing in DFT. A fragment took another site first."]}, "run_times": ["relaxations with the learned potential PET-MAD and D3(BJ) (144 atoms): 81 s on 8 vCPUs (AMD EPYC).", "r²SCAN+rVV10 relaxation in our DFT code, with the learned potential PET-MAD choosing the steps, 6 runs (144 to 148 atoms): 201 to 740 s each on 16 vCPUs (AMD EPYC).", "r²SCAN+rVV10 single point in our DFT code, with a search for lower electronic states, 9 runs (144 to 148 atoms): 99 to 424 s each on 16 vCPUs (AMD EPYC).", "search for the step's paths with the learned potential PET-MAD and D3(BJ), 3 runs (148 to 162 atoms): 3,134 to 4,531 s each on 16 vCPUs (AMD EPYC, Intel Xeon).", "r²SCAN+rVV10 relaxation of a molecule in our DFT code, with the learned potential PET-MAD choosing the steps (4 atoms): 14 s on 8 vCPUs (AMD EPYC).", "r²SCAN+rVV10 single point of a molecule in our DFT code, with a search for lower electronic states (4 atoms): 15 s on 8 vCPUs (AMD EPYC).", "r²SCAN+rVV10 search for saddles and their ends in our DFT code, with the learned potential PET-MAD choosing the steps (148 atoms): 16,836 s on 16 vCPUs (AMD EPYC).", "rev-vdW-DF2 single point of a molecule in our DFT code, with a search for lower electronic states (4 atoms): 11 s on 8 vCPUs (AMD EPYC).", "RPBE single point of a molecule in our DFT code, with a search for lower electronic states (4 atoms): 7 s on 8 vCPUs (AMD EPYC).", "HSE06-D3(BJ) single point of a molecule in our DFT code, with a search for lower electronic states (4 atoms): 12 s on 8 vCPUs (AMD EPYC).", "rev-vdW-DF2 single point in our DFT code, with a search for lower electronic states (144 atoms): 105 s on 16 vCPUs (AMD EPYC).", "RPBE single point in our DFT code, with a search for lower electronic states (144 atoms): 62 s on 16 vCPUs (AMD EPYC).", "HSE06-D3(BJ) single point in our DFT code, with a search for lower electronic states (144 atoms): 24 s on one H200.", "rev-vdW-DF2 single points on 3 structures in our DFT code, with a search for lower electronic states (148 atoms): 651 s on 16 vCPUs (AMD EPYC).", "RPBE single points on 3 structures in our DFT code, with a search for lower electronic states (148 atoms): 353 s on 16 vCPUs (AMD EPYC).", "HSE06-D3(BJ) single points on 3 structures in our DFT code, with a search for lower electronic states (148 atoms): 59 s on one H200.", "r²SCAN+rVV10 force constants by finite differences in our DFT code, 4 runs (144 to 148 atoms): 655 to 2,398 s each on 16 vCPUs (AMD EPYC).", "r²SCAN+rVV10 force constants by finite differences in our DFT code (4 atoms): 38 s on 8 vCPUs (AMD EPYC)."]}